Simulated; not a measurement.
{"formula": "As2Te3", "space_group": "C2/m", "property": "relaxed structure and ground state", "method": {"name": "revPBE+D3", "program": "dft", "in_general": "The crystal is relaxed with density functional theory in a plane-wave PAW code, using revPBE+D3, with spin. That is revPBE, a GGA functional, with the D3(BJ) correction for dispersion forces. DFT starts from a learned potential's guess (PET-MAD or PET-OMat) where that lies near the starting structure, and from the starting structure too where the guess goes far. A few collinear magnetic orders are tried wherever a moment survives, and the relaxation keeps the starting symmetry unless such an order lowers it. All this is at 0 K, for perfectly ordered crystals, without zero-point energy, spin–orbit coupling or a Hubbard U."}, "values": {"volume_Å3_per_atom": 26.4, "density_g_per_cm3": 6.7, "formation_energy_eV_per_atom": -0.01, "band_gap_eV": 0.0, "magnetic_order": "none"}, "structure": {"cell": {"a": 13.853, "b": 4.008, "c": 9.568, "beta": 96.35}, "sites": [["As", "4i", 0.1116, 0, 0.452], ["As", "4i", 0.3018, 0, 0.859], ["Te", "4i", 0.1192, 0, 0.9574], ["Te", "4i", 0.2821, 0, 0.3422], ["Te", "4i", 0.4761, 0, 0.7165]], "relaxed_in": "revPBE+D3", "starting_structure": "a measured one from the Crystallography Open Database", "before_relaxation": {"space_group": "C2/m", "cell": {"a": 14.337, "b": 4.015, "c": 9.887, "beta": 95.06}, "sites": [["As", "4i", 0.1129, 0, 0.4404], ["As", "4i", 0.299, 0, 0.8592], ["Te", "4i", 0.1253, 0, 0.9637], ["Te", "4i", 0.278, 0, 0.3406], ["Te", "4i", 0.4711, 0, 0.7116]]}}, "measured": ["Measured at 300 K: a = 14.337 Å, b = 4.015 Å, c = 9.887 Å and β = 95.06° (Morin et al., Inorganic Chemistry 54, 9936, 2015; COD 9017478). The relaxed volume is 6.9% smaller. In the measured cell, the relaxed fractional coordinates put every atom within 0.12 Å of its measured place."], "notes_on_the_results": {"notes": ["Relaxed As₂Te₃: space group C2/m, 10 atoms in the primitive cell, 26.40 Å³ per atom, 6.70 g/cm³", "Neighbours: As1 has 5 Te (1 at 2.69, 2 at 2.77 and 2 at 3.07 Å). As2 has 6 Te at 2.80 to 2.93 Å. Te1 has 3 As (1 at 2.80 and 2 at 2.81 Å). Te2 has 5 As (1 at 2.69, 2 at 2.93 and 2 at 3.07 Å). Te3 has 3 As (2 at 2.77 and 1 at 2.90 Å).", "The strongest bonds, judged by their lengths, form layers, and the shortest contact between those is As–As at 3.32 Å.", "DFT ends in this structure both from the starting structure and from a learned potential's guess.", "Formation energy: −0.010 eV per atom, from grey As (space group R-3m) and trigonal Te (space group P3_121).", "Magnetism: no moments survive from a start with parallel spins.", "Band gap (revPBE+D3): none, or under 0.05 eV, as the valence and conduction bands touch or nearly do. They are at most 0.02 eV apart, and the search goes no further. The density of states at the Fermi level, averaged over about 0.1 eV, is under 0.02 per eV per atom."]}, "run_times": {"this_calculation": ["revPBE+D3 single point, 4 runs (10 atoms): from 4 s (48 k-points, light settings) to 8 s (40 k-points, spin-polarised) on 4 vCPUs (AMD EPYC), summing to 25 s.", "revPBE+D3 relaxation, 4 runs (10 atoms): from 11 s (96 k-points, 8 steps) to 15 s (384 k-points, 5 steps) on 16 vCPUs, summing to 53 s.", "revPBE+D3 relaxation, 2 runs (10 atoms, 40 k-points): 10 s (7 steps) and 27 s (6 steps) on 4 vCPUs.", "revPBE+D3 single point with band energies (10 atoms, 180 k-points, bands at 240 k-points): 20 s on 16 vCPUs (AMD EPYC).", "revPBE+D3 single point with band energies, 2 runs (10 atoms, 180 k-points): 13 s (bands at 41 k-points) and 14 s (bands at 67 k-points) on 4 vCPUs (AMD EPYC).", "s-dftd3, D3 dispersion energies at several volumes (10 atoms): 1 s on 4 vCPUs (Intel Xeon).", "Together these used 25 vCPU-minutes."]}}